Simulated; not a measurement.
{"formula": "WS2", "space_group": "R3m", "property": "point defect", "of": {"defect": "S on W's site"}, "method": {"name": "DD-RSH-CAM supercell at one k-point, with the atoms held where r²SCAN+rVV10 left them after a search in PBEsol, and corrected for its size", "program": "VASP 6.6.1, with our DFT code for the band gap and the permittivities, and pydefect 0.10.1 for the correction", "known_error": "This sort of defect wasn't checked systematically, but donors' levels deeper than 0.1 eV were 0.4 eV from measured ones on average, and anion vacancies' 0.2 eV."}, "notes": ["Charges from +2 to −4 were calculated, in a supercell of 48 atoms whose images lie 9.6 Å apart. There, at one mean-value k-point, away from Γ, VASP relaxed 26 defect structures with PBEsol, and then, with r²SCAN+rVV10, the best at each charge that the defect held. A relaxation stops, often at its first step in the second functional, once it is predicted to gain under 4 meV more in the first or 8 meV in the second, and that gain is counted. One that runs out of steps may have up to 50 meV left. The size correction (after Kumagai and Oba) uses a static permittivity of 5.5 to 13.4 by axis.", "Only the nearest neighbours are listed, so longer bonds may be left out.", "The remaining notes are on the crystal's structure and ground state.", "The gap in r²SCAN+rVV10 is typically 20 to 30% too narrow, by our tests.", "With spin–orbit coupling a gap in r²SCAN+rVV10 is usually too narrow, so it needn't be nearer the real one than the gap without."], "caution": "Some of these results are doubtful; see the notes after them.", "structure": {"cell": {"a": 3.172, "c": 18.714}, "sites": [["W", "3a", 0, 0, 0], ["S", "3a", 0, 0, 0.2499], ["S", "3a", 0, 0, 0.4168]], "relaxed_in": "r²SCAN+rVV10", "starting_structure": "a measured one from the Crystallography Open Database"}, "values": {"host_band_gap_eV": 1.63, "stable_charges": [0, -1, -2], "transition_levels": [{"charges": "0/-1", "above_valence_band_eV": 0.82, "below_conduction_band_eV": 0.81}, {"charges": "-1/-2", "above_valence_band_eV": 1.43, "below_conduction_band_eV": 0.21}]}, "ground_state": {"method": "r²SCAN+rVV10", "program": "our DFT code", "energy_above_hull_meV_per_atom": 0, "magnetic_order": "none"}, "notes_on_the_results": {"notes": ["VASP then ran DD-RSH-CAM on five of the defect's structures and on the perfect cell, with the atoms held. Those are the states that were stable in r²SCAN or might become so, and the hybrid hasn't tested any other charge. The valence-band top is the perfect cell's highest level, moved by r²SCAN's step from its k-point to the true top, and the gap of 1.6 eV is DD-RSH-CAM's by our DFT code. These values leave out spin–orbit coupling, which narrows the ground state's gap by 0.13 eV. DD-RSH-CAM's share of exact exchange falls from 100% at short range to 9% at long range, which is the inverse of the crystal's electronic permittivity, and is half way between at 0.3 Å. Where a band edge is made of d levels whose shell isn't full, DD-RSH-CAM's gap can be far too wide: by 1 to 3 eV in the monoxides from MnO to NiO (Liu et al., 2020, J. Phys.: Condens. Matter 32, 015502). In our tests it is 0.7 eV too wide in TiO₂, whose shell is empty, and in LiCoO₂, whose cobalt has no moment, it is 6.5 eV where HSE06 gives 4.2.", "As the Fermi level rises through the gap, the defect's charge goes from 0 to −1, then −2. (0/−1) lies 0.82 eV above the valence-band top and 0.81 eV below the conduction-band bottom. (−1/−2) lies 1.43 eV above the valence-band top and 0.21 eV below the conduction-band bottom. No positive state was found to be stable in the gap (though the crossing (+1/0) lies only 0.19 eV inside the valence band).", "Counting from the valence-band top, the study from r²SCAN+rVV10's energies, in HSE06's gap of 1.6 eV, has (0/−1) at 0.75 eV; (−1/−2) at 1.30 eV. That puts (0/−1) 0.86 eV and (−1/−2) 0.30 eV below HSE06's conduction-band bottom.", "At a charge of 0, it has 4 S at 2.30 Å and 2 W at 2.61 Å, where W had 6 S at 2.41 Å, and lies 0.8 Å off the site. At a charge of −1, with one unpaired electron and 64% of the atoms' spin on two W, it has 4 S at 2.30 Å and 2 W at 2.61 Å, where W had 6 S at 2.41 Å, and lies 0.7 Å off the site. At a charge of −2, it has 4 S at 2.29 to 2.33 Å and 2 W at 2.62 Å, where W had 6 S at 2.41 Å, and lies 0.7 Å off the site.", "That near the conduction-band bottom, and at so high a charge, (−1/−2) may not lie in the gap at all, given the error of the correction for the cell's size."]}, "run_times": {"this_property": ["Our DFT code, r²SCAN DFPT permittivity and Born charges with their ground state (3 atoms, 338 k-points, further k-points of its own for the field's response): 15 s on 4 vCPUs (AMD EPYC).", "Our DFT code, RPA@r²SCAN dielectric matrix at one q-point with its ground state (3 atoms, 16 k-points, 488 empty bands, 150 eV screening cutoff): 4 s on 4 vCPUs (AMD EPYC).", "Our DFT code, DD-RSH-CAM single point (3 atoms, 432 k-points): 16 s on 16 vCPUs (Intel Xeon).", "Our DFT code, DD-RSH-CAM's screened stand-in single point with band energies (3 atoms, 432 k-points, bands at 2 k-points): 18 s on 16 vCPUs (AMD EPYC).", "Our DFT code, r²SCAN single point, 2 runs (3 atoms): 2 s (196 k-points) and 3 s (722 k-points) on 4 vCPUs (AMD EPYC).", "Our DFT code, r²SCAN single point with band energies, 3 runs (3 atoms): from 3 s (196 k-points, bands at 37 k-points) to 4 s (196 k-points, bands at 151 k-points) on 4 vCPUs (AMD EPYC), summing to 10 s.", "Our DFT code, HSE06 single point with band energies (3 atoms, 432 k-points, bands at 2 k-points): 15 s on 16 vCPUs (AMD EPYC).", "Our DFT code, r²SCAN DFPT Γ-point phonons, permittivity and Born charges with their ground state (3 atoms, 338 k-points, further k-points of its own for the field's response): 11 s on 4 vCPUs (AMD EPYC).", "pydefect, finite-size charge corrections, 31 runs: 1 to 2 s each on 4 vCPUs (AMD EPYC), summing to 60 s.", "Its runs, timed or not, include those on the perfect crystal, and the semilocal search for the defect's structures."]}}